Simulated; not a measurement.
{"formula": "Hf3Fe8Ga", "space_group": "R3m", "property": "electric field gradients and quadrupole couplings", "method": {"name": "r²SCAN", "program": "dft", "known_error": "In our tests on 74 crystals, none a known magnet or with a U, 83 quadrupole couplings lay typically 10% from the measured ones, but small ones can be far off, and in four salts with nearly degenerate d orbitals Fe's Mössbauer splittings were mostly 1.6 to 3 times too large."}, "notes": ["The gradients are for atoms at rest. Vzz is the tensor's principal value of largest size. A coupling is the size of eQVzz/h, for the isotope's tabulated quadrupole moment Q (Stone, IAEA, INDC(NDS)-0833, 2021). A site's number counts its element's sites in the structure's order.", "Spin–orbit coupling is left out, which can move the gradients at and beside Hf. In our tests it moved some heavy elements' by next to nothing, and Bi's in Bi₂Se₃ by over half.", "The gradients are those of the magnetic state, whose order, uneven filling of the orbitals or slight distortion can give a site a gradient or an asymmetry that the structure's symmetry forbids. Where it makes a site's atoms differ, the largest is given. An NQR line leaves out the hyperfine field of that order, which would split it.", "The remaining notes are on the crystal's structure and ground state.", "r²SCAN puts the magnetic metals Cr, Fe and Co too low in energy beside many of their compounds, so one that has been made can seem unstable, most of all where that element is among its competing phases.", "r²SCAN can give a metal moments that are too large, or that the real one lacks, and can choose the wrong order."], "structure": {"cell": {"a": 4.919, "c": 24.044}, "sites": [["Hf", "3a", 0, 0, 0], ["Hf", "3a", 0, 0, 0.1274], ["Hf", "3a", 0, 0, 0.5064], ["Fe", "3a", 0, 0, 0.3146], ["Fe", "3a", 0, 0, 0.8149], ["Fe", "9b", 0.1664, 0.8336, 0.3979], ["Fe", "9b", 0.1676, 0.8324, 0.8987], ["Ga", "3a", 0, 0, 0.6299]], "relaxed_in": "r²SCAN", "starting_structure": "a calculated one from the Alexandria database"}, "values": {"sites": {"Hf1": {"Vzz_1e21_V_per_m2": -4.62, "asymmetry": 0.0, "isotope": "177Hf", "quadrupole_coupling_size_MHz": 376, "highest_NQR_line_MHz": 80.6}, "Hf2": {"Vzz_1e21_V_per_m2": -1.15, "asymmetry": 0.0, "isotope": "177Hf", "quadrupole_coupling_size_MHz": 93.9, "highest_NQR_line_MHz": 20.1}, "Hf3": {"Vzz_1e21_V_per_m2": 6.65, "asymmetry": 0.0, "isotope": "177Hf", "quadrupole_coupling_size_MHz": 542, "highest_NQR_line_MHz": 116}, "Fe1": {"Vzz_1e21_V_per_m2": -7.37, "asymmetry": 0.0}, "Fe2": {"Vzz_1e21_V_per_m2": -5.58, "asymmetry": 0.0}, "Fe3": {"Vzz_1e21_V_per_m2": -6.36, "asymmetry": 0.32}, "Fe4": {"Vzz_1e21_V_per_m2": -6.77, "asymmetry": 0.42}, "Ga": {"Vzz_1e21_V_per_m2": -0.41, "asymmetry": 0.0, "Vzz_axis": "along c (towards a neighbouring Hf)", "isotope": "69Ga", "quadrupole_coupling_size_MHz": 1.7, "highest_NQR_line_MHz": 0.85}}}, "ground_state": {"method": "r²SCAN", "program": "dft", "energy_above_hull_meV_per_atom": 37, "magnetic_order": "ferrimagnetic"}, "notes_on_the_results": {"notes": ["By Löwdin's projections, Ga's p orbital along the axis of Vzz holds 0.92 electrons, and the two across it 0.92 each on average. These counts move charge from anions to cations, so they compare only between sites with like neighbours, and to about 0.03 electron. In our tests an imbalance of under 0.2 electron followed the gradient poorly.", "At Hf1, Hf2, Hf3, Fe1, Fe2, Fe3 and Fe4, a coarser mesh of k-points may change the gradient by up to a quarter, or by 0.04 × 10²¹ V/m² where it is small."]}, "run_times": {"this_property": ["r²SCAN single point with electric field gradients, 2 runs (12 atoms, spin-polarised): 57 s (500 k-points) and 1.7 min (1,323 k-points) on 16 vCPUs (AMD EPYC).", "r²SCAN single point (12 atoms, 512 k-points, spin-polarised): 80 s on 16 vCPUs (AMD EPYC).", "Together these used 64 vCPU-minutes."]}}